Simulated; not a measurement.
{"series": "A molecule breaks one of a surface atom's bonds (the etchant: HCl; the proton's relay: none; the surface: Si₀.₅Ge₀.₅(100)-(2×1), with one Cl on each dimer atom; the site: 1; the atom's end groups: Cl; the atom's bonds to the solid: 3; the kind of bond: one to the solid)", "what_changes": "the bond", "about": "These values are gathered from the members' own records, and the series may have further members that aren't given here. A pair of members is compared in the methods that have both. The methods disagree on it if two put it in opposite orders, each by more than any stated margin, and it's otherwise too close to tell if one is within that margin. Signs are counted likewise. A percentage is null where the mean size is within the margin. Agreement between methods doesn't show that they're right.", "quantities": [{"quantity": "the barrier from the lowest earlier minimum on the surface to the saddle, in eV", "methods_and_checks": ["Plane-wave PAW DFT on slabs in the DFT code, with no zero-point terms. A learned potential proposed the structures, r²SCAN+rVV10 converged them, and any other method is a single point on those. Where 17 saddles from the same search were set against experiments, mostly for small molecules on silicon and metals, r²SCAN+rVV10's energy from the gas was off by 0.38 eV on average (70% of their mean size), and too low in 16. Against seven measured activation energies of eliminations from silanes, halodisilanes and germanes in the gas, r²SCAN+rVV10 with zero-point terms was off by 0.18 eV on average (8%), and missed our mark on the changes between like reactions (0.28 eV off, or about 100% of their mean size). On those molecules ωB97M-V (7%) and CCSD(T) (5%) met our marks. The highest step of one atom's removal didn't predict the measured activation energies of eight whole etches of Si and SiO₂, and missed our mark. Three of those, all by halogens or their atoms, had a stage for which no path to a stable product was found, and the other five were off by 0.8 eV on average (about 80%). RPBE has no dispersion term, so can put a state that dispersion binds, as it does a large adsorbed molecule, far too high. The methods' agreement is therefore also counted without it."], "members": [{"member": "to *Ge (a back bond)", "note": "Its own record lists a doubt.", "r²SCAN+rVV10": 1.62, "HSE06-D3(BJ)": 1.69, "rev-vdW-DF2": 1.51, "RPBE": 2.17, "ωB97M-V": 1.8}, {"member": "to *GeCl (a dimer bond)", "note": "Its own record lists a doubt.", "r²SCAN+rVV10": 1.68, "HSE06-D3(BJ)": 1.75, "rev-vdW-DF2": 1.57, "RPBE": 2.18, "ωB97M-V": 1.85}, {"member": "to *Si (a back bond)", "note": "Its own record lists a doubt.", "r²SCAN+rVV10": 1.63, "HSE06-D3(BJ)": 1.71, "rev-vdW-DF2": 1.53, "RPBE": 2.19, "ωB97M-V": 1.8}], "agreement": {"margin": 0.03, "all methods but RPBE": {"on_each_member's_sign": {"agree": 3, "disagree": 0}, "on_each_pair's_order": {"agree": 2, "disagree": 0, "too_close_to_tell": 1}}, "all methods": {"on_each_member's_sign": {"agree": 3, "disagree": 0}, "on_each_pair's_order": {"agree": 0, "disagree": 0, "too_close_to_tell": 3}}, "HSE06-D3(BJ) against r²SCAN+rVV10": {"on_each_member's_sign": {"agree": 3, "disagree": 0}, "on_each_pair's_order": {"agree": 2, "disagree": 0, "too_close_to_tell": 1}, "mean_difference": 0.0733, "mean_absolute_difference_as_percent_of_the_mean_size": 4.5, "mean_absolute_difference_in_changes_between_members_as_percent_of_their_mean_size": 16.7}, "rev-vdW-DF2 against r²SCAN+rVV10": {"on_each_member's_sign": {"agree": 3, "disagree": 0}, "on_each_pair's_order": {"agree": 2, "disagree": 0, "too_close_to_tell": 1}, "mean_difference": -0.107, "mean_absolute_difference_as_percent_of_the_mean_size": 6.5, "mean_absolute_difference_in_changes_between_members_as_percent_of_their_mean_size": 16.7}, "ωB97M-V against r²SCAN+rVV10": {"on_each_member's_sign": {"agree": 3, "disagree": 0}, "on_each_pair's_order": {"agree": 2, "disagree": 0, "too_close_to_tell": 1}, "mean_difference": 0.173, "mean_absolute_difference_as_percent_of_the_mean_size": 10.5, "mean_absolute_difference_in_changes_between_members_as_percent_of_their_mean_size": 16.7}, "RPBE against r²SCAN+rVV10": {"on_each_member's_sign": {"agree": 3, "disagree": 0}, "on_each_pair's_order": {"agree": 0, "disagree": 0, "too_close_to_tell": 3}, "mean_difference": 0.537, "mean_absolute_difference_as_percent_of_the_mean_size": 32.7, "mean_absolute_difference_in_changes_between_members_as_percent_of_their_mean_size": 100.0}}}, {"quantity": "the largest rise on the whole way from the reactants to the products, any desorption included, in eV", "methods_and_checks": ["Plane-wave PAW DFT on slabs in the DFT code, with no zero-point terms. A learned potential proposed the structures, r²SCAN+rVV10 converged them, and any other method is a single point on those. Where 17 saddles from the same search were set against experiments, mostly for small molecules on silicon and metals, r²SCAN+rVV10's energy from the gas was off by 0.38 eV on average (70% of their mean size), and too low in 16. Against seven measured activation energies of eliminations from silanes, halodisilanes and germanes in the gas, r²SCAN+rVV10 with zero-point terms was off by 0.18 eV on average (8%), and missed our mark on the changes between like reactions (0.28 eV off, or about 100% of their mean size). On those molecules ωB97M-V (7%) and CCSD(T) (5%) met our marks. The highest step of one atom's removal didn't predict the measured activation energies of eight whole etches of Si and SiO₂, and missed our mark. Three of those, all by halogens or their atoms, had a stage for which no path to a stable product was found, and the other five were off by 0.8 eV on average (about 80%). RPBE has no dispersion term, so can put a state that dispersion binds, as it does a large adsorbed molecule, far too high. The methods' agreement is therefore also counted without it."], "members": [{"member": "to *Ge (a back bond)", "note": "Its own record lists a doubt.", "r²SCAN+rVV10": 1.62, "HSE06-D3(BJ)": 1.69, "rev-vdW-DF2": 1.51, "RPBE": 2.22, "ωB97M-V": 1.8}, {"member": "to *GeCl (a dimer bond)", "note": "Its own record lists a doubt.", "r²SCAN+rVV10": 1.68, "HSE06-D3(BJ)": 1.75, "rev-vdW-DF2": 1.57, "RPBE": 2.23, "ωB97M-V": 1.85}, {"member": "to *Si (a back bond)", "note": "Its own record lists a doubt.", "r²SCAN+rVV10": 1.63, "HSE06-D3(BJ)": 1.71, "rev-vdW-DF2": 1.53, "RPBE": 2.26, "ωB97M-V": 1.8}], "agreement": {"margin": 0.03, "all methods but RPBE": {"on_each_member's_sign": {"agree": 3, "disagree": 0}, "on_each_pair's_order": {"agree": 2, "disagree": 0, "too_close_to_tell": 1}}, "all methods": {"on_each_member's_sign": {"agree": 3, "disagree": 0}, "on_each_pair's_order": {"agree": 0, "disagree": 0, "too_close_to_tell": 3}}, "HSE06-D3(BJ) against r²SCAN+rVV10": {"on_each_member's_sign": {"agree": 3, "disagree": 0}, "on_each_pair's_order": {"agree": 2, "disagree": 0, "too_close_to_tell": 1}, "mean_difference": 0.0733, "mean_absolute_difference_as_percent_of_the_mean_size": 4.5, "mean_absolute_difference_in_changes_between_members_as_percent_of_their_mean_size": 16.7}, "rev-vdW-DF2 against r²SCAN+rVV10": {"on_each_member's_sign": {"agree": 3, "disagree": 0}, "on_each_pair's_order": {"agree": 2, "disagree": 0, "too_close_to_tell": 1}, "mean_difference": -0.107, "mean_absolute_difference_as_percent_of_the_mean_size": 6.5, "mean_absolute_difference_in_changes_between_members_as_percent_of_their_mean_size": 16.7}, "ωB97M-V against r²SCAN+rVV10": {"on_each_member's_sign": {"agree": 3, "disagree": 0}, "on_each_pair's_order": {"agree": 2, "disagree": 0, "too_close_to_tell": 1}, "mean_difference": 0.173, "mean_absolute_difference_as_percent_of_the_mean_size": 10.5, "mean_absolute_difference_in_changes_between_members_as_percent_of_their_mean_size": 16.7}, "RPBE against r²SCAN+rVV10": {"on_each_member's_sign": {"agree": 3, "disagree": 0}, "on_each_pair's_order": {"agree": 0, "disagree": 0, "too_close_to_tell": 3}, "mean_difference": 0.593, "mean_absolute_difference_as_percent_of_the_mean_size": 36.1, "mean_absolute_difference_in_changes_between_members_as_percent_of_their_mean_size": 133.3}}}, {"quantity": "the saddle's energy from the gas, in eV", "methods_and_checks": ["Plane-wave PAW DFT on slabs in the DFT code, with no zero-point terms. A learned potential proposed the structures, r²SCAN+rVV10 converged them, and any other method is a single point on those. Where 17 saddles from the same search were set against experiments, mostly for small molecules on silicon and metals, r²SCAN+rVV10's energy from the gas was off by 0.38 eV on average (70% of their mean size), and too low in 16. Against seven measured activation energies of eliminations from silanes, halodisilanes and germanes in the gas, r²SCAN+rVV10 with zero-point terms was off by 0.18 eV on average (8%), and missed our mark on the changes between like reactions (0.28 eV off, or about 100% of their mean size). On those molecules ωB97M-V (7%) and CCSD(T) (5%) met our marks. The highest step of one atom's removal didn't predict the measured activation energies of eight whole etches of Si and SiO₂, and missed our mark. Three of those, all by halogens or their atoms, had a stage for which no path to a stable product was found, and the other five were off by 0.8 eV on average (about 80%). RPBE has no dispersion term, so can put a state that dispersion binds, as it does a large adsorbed molecule, far too high. The methods' agreement is therefore also counted without it."], "members": [{"member": "to *Ge (a back bond)", "note": "Its own record lists a doubt.", "r²SCAN+rVV10": 1.45, "HSE06-D3(BJ)": 1.51, "rev-vdW-DF2": 1.36, "RPBE": 2.22, "ωB97M-V": 1.64}, {"member": "to *GeCl (a dimer bond)", "note": "Its own record lists a doubt.", "r²SCAN+rVV10": 1.51, "HSE06-D3(BJ)": 1.57, "rev-vdW-DF2": 1.42, "RPBE": 2.23, "ωB97M-V": 1.69}, {"member": "to *Si (a back bond)", "note": "Its own record lists a doubt.", "r²SCAN+rVV10": 1.46, "HSE06-D3(BJ)": 1.54, "rev-vdW-DF2": 1.39, "RPBE": 2.26, "ωB97M-V": 1.64}], "agreement": {"margin": 0.03, "all methods but RPBE": {"on_each_member's_sign": {"agree": 3, "disagree": 0}, "on_each_pair's_order": {"agree": 1, "disagree": 0, "too_close_to_tell": 2}}, "all methods": {"on_each_member's_sign": {"agree": 3, "disagree": 0}, "on_each_pair's_order": {"agree": 0, "disagree": 0, "too_close_to_tell": 3}}, "HSE06-D3(BJ) against r²SCAN+rVV10": {"on_each_member's_sign": {"agree": 3, "disagree": 0}, "on_each_pair's_order": {"agree": 1, "disagree": 0, "too_close_to_tell": 2}, "mean_difference": 0.0667, "mean_absolute_difference_as_percent_of_the_mean_size": 4.5, "mean_absolute_difference_in_changes_between_members_as_percent_of_their_mean_size": 33.3}, "rev-vdW-DF2 against r²SCAN+rVV10": {"on_each_member's_sign": {"agree": 3, "disagree": 0}, "on_each_pair's_order": {"agree": 1, "disagree": 0, "too_close_to_tell": 2}, "mean_difference": -0.0833, "mean_absolute_difference_as_percent_of_the_mean_size": 5.7, "mean_absolute_difference_in_changes_between_members_as_percent_of_their_mean_size": 33.3}, "ωB97M-V against r²SCAN+rVV10": {"on_each_member's_sign": {"agree": 3, "disagree": 0}, "on_each_pair's_order": {"agree": 2, "disagree": 0, "too_close_to_tell": 1}, "mean_difference": 0.183, "mean_absolute_difference_as_percent_of_the_mean_size": 12.4, "mean_absolute_difference_in_changes_between_members_as_percent_of_their_mean_size": 16.7}, "RPBE against r²SCAN+rVV10": {"on_each_member's_sign": {"agree": 3, "disagree": 0}, "on_each_pair's_order": {"agree": 0, "disagree": 0, "too_close_to_tell": 3}, "mean_difference": 0.763, "mean_absolute_difference_as_percent_of_the_mean_size": 51.8, "mean_absolute_difference_in_changes_between_members_as_percent_of_their_mean_size": 133.3}}}, {"quantity": "the adsorption energy, in eV", "methods_and_checks": ["Plane-wave PAW DFT on slabs in the DFT code, with no zero-point terms. A learned potential proposed the structures, r²SCAN+rVV10 converged them, and any other method is a single point on those. Where 17 saddles from the same search were set against experiments, mostly for small molecules on silicon and metals, r²SCAN+rVV10's energy from the gas was off by 0.38 eV on average (70% of their mean size), and too low in 16. Against seven measured activation energies of eliminations from silanes, halodisilanes and germanes in the gas, r²SCAN+rVV10 with zero-point terms was off by 0.18 eV on average (8%), and missed our mark on the changes between like reactions (0.28 eV off, or about 100% of their mean size). On those molecules ωB97M-V (7%) and CCSD(T) (5%) met our marks. The highest step of one atom's removal didn't predict the measured activation energies of eight whole etches of Si and SiO₂, and missed our mark. Three of those, all by halogens or their atoms, had a stage for which no path to a stable product was found, and the other five were off by 0.8 eV on average (about 80%). RPBE has no dispersion term, so can put a state that dispersion binds, as it does a large adsorbed molecule, far too high. The methods' agreement is therefore also counted without it."], "members": [{"member": "to *Ge (a back bond)", "note": "Its own record lists a doubt.", "r²SCAN+rVV10": -0.17, "HSE06-D3(BJ)": -0.17, "rev-vdW-DF2": -0.15, "RPBE": 0.06, "ωB97M-V": -0.16}, {"member": "to *GeCl (a dimer bond)", "note": "Its own record lists a doubt.", "r²SCAN+rVV10": -0.16, "HSE06-D3(BJ)": -0.18, "rev-vdW-DF2": -0.15, "RPBE": 0.05, "ωB97M-V": -0.16}, {"member": "to *Si (a back bond)", "note": "Its own record lists a doubt.", "r²SCAN+rVV10": -0.17, "HSE06-D3(BJ)": -0.17, "rev-vdW-DF2": -0.14, "RPBE": 0.07, "ωB97M-V": -0.16}], "agreement": {"margin": 0.03, "all methods but RPBE": {"on_each_member's_sign": {"agree": 3, "disagree": 0}, "on_each_pair's_order": {"agree": 0, "disagree": 0, "too_close_to_tell": 3}}, "all methods": {"on_each_member's_sign": {"agree": 0, "disagree": 3}, "on_each_pair's_order": {"agree": 0, "disagree": 0, "too_close_to_tell": 3}}, "HSE06-D3(BJ) against r²SCAN+rVV10": {"on_each_member's_sign": {"agree": 3, "disagree": 0}, "on_each_pair's_order": {"agree": 0, "disagree": 0, "too_close_to_tell": 3}, "mean_difference": -0.00667, "mean_absolute_difference_as_percent_of_the_mean_size": 4.0, "mean_absolute_difference_in_changes_between_members_as_percent_of_their_mean_size": null}, "rev-vdW-DF2 against r²SCAN+rVV10": {"on_each_member's_sign": {"agree": 3, "disagree": 0}, "on_each_pair's_order": {"agree": 0, "disagree": 0, "too_close_to_tell": 3}, "mean_difference": 0.02, "mean_absolute_difference_as_percent_of_the_mean_size": 12.0, "mean_absolute_difference_in_changes_between_members_as_percent_of_their_mean_size": null}, "ωB97M-V against r²SCAN+rVV10": {"on_each_member's_sign": {"agree": 3, "disagree": 0}, "on_each_pair's_order": {"agree": 0, "disagree": 0, "too_close_to_tell": 3}, "mean_difference": 0.00667, "mean_absolute_difference_as_percent_of_the_mean_size": 4.0, "mean_absolute_difference_in_changes_between_members_as_percent_of_their_mean_size": null}, "RPBE against r²SCAN+rVV10": {"on_each_member's_sign": {"agree": 0, "disagree": 3}, "on_each_pair's_order": {"agree": 0, "disagree": 0, "too_close_to_tell": 3}, "mean_difference": 0.227, "mean_absolute_difference_as_percent_of_the_mean_size": 136.0, "mean_absolute_difference_in_changes_between_members_as_percent_of_their_mean_size": null}}}, {"quantity": "the reaction energy, in eV", "methods_and_checks": ["Plane-wave PAW DFT on slabs in the DFT code, with no zero-point terms. A learned potential proposed the structures, r²SCAN+rVV10 converged them, and any other method is a single point on those. Where 17 saddles from the same search were set against experiments, mostly for small molecules on silicon and metals, r²SCAN+rVV10's energy from the gas was off by 0.38 eV on average (70% of their mean size), and too low in 16. Against seven measured activation energies of eliminations from silanes, halodisilanes and germanes in the gas, r²SCAN+rVV10 with zero-point terms was off by 0.18 eV on average (8%), and missed our mark on the changes between like reactions (0.28 eV off, or about 100% of their mean size). On those molecules ωB97M-V (7%) and CCSD(T) (5%) met our marks. The highest step of one atom's removal didn't predict the measured activation energies of eight whole etches of Si and SiO₂, and missed our mark. Three of those, all by halogens or their atoms, had a stage for which no path to a stable product was found, and the other five were off by 0.8 eV on average (about 80%). RPBE has no dispersion term, so can put a state that dispersion binds, as it does a large adsorbed molecule, far too high. The methods' agreement is therefore also counted without it."], "members": [{"member": "to *Ge (a back bond)", "note": "Its own record lists a doubt.", "r²SCAN+rVV10": 0.2, "HSE06-D3(BJ)": 0.28, "rev-vdW-DF2": 0.27, "RPBE": 1.02, "ωB97M-V": 0.14}, {"member": "to *GeCl (a dimer bond)", "note": "Its own record lists a doubt. It's to the lowest product found. The path's own is -0.14 eV in r²SCAN+rVV10. ", "r²SCAN+rVV10": -0.47, "HSE06-D3(BJ)": -0.45, "rev-vdW-DF2": -0.35, "RPBE": 0.54, "ωB97M-V": -0.6}, {"member": "to *Si (a back bond)", "note": "Its own record lists a doubt.", "r²SCAN+rVV10": -0.1, "HSE06-D3(BJ)": -0.02, "rev-vdW-DF2": -0.06, "RPBE": 0.69, "ωB97M-V": -0.2}], "agreement": {"margin": 0.03, "all methods but RPBE": {"on_each_member's_sign": {"agree": 2, "disagree": 0, "too_close_to_tell": 1}, "on_each_pair's_order": {"agree": 3, "disagree": 0}}, "all methods": {"on_each_member's_sign": {"agree": 1, "disagree": 2}, "on_each_pair's_order": {"agree": 3, "disagree": 0}}, "HSE06-D3(BJ) against r²SCAN+rVV10": {"on_each_member's_sign": {"agree": 2, "disagree": 0, "too_close_to_tell": 1}, "on_each_pair's_order": {"agree": 3, "disagree": 0}, "mean_difference": 0.06, "mean_absolute_difference_as_percent_of_the_mean_size": 23.4, "mean_absolute_difference_in_changes_between_members_as_percent_of_their_mean_size": 9.0}, "rev-vdW-DF2 against r²SCAN+rVV10": {"on_each_member's_sign": {"agree": 3, "disagree": 0}, "on_each_pair's_order": {"agree": 3, "disagree": 0}, "mean_difference": 0.0767, "mean_absolute_difference_as_percent_of_the_mean_size": 29.9, "mean_absolute_difference_in_changes_between_members_as_percent_of_their_mean_size": 11.9}, "ωB97M-V against r²SCAN+rVV10": {"on_each_member's_sign": {"agree": 3, "disagree": 0}, "on_each_pair's_order": {"agree": 3, "disagree": 0}, "mean_difference": -0.0967, "mean_absolute_difference_as_percent_of_the_mean_size": 37.7, "mean_absolute_difference_in_changes_between_members_as_percent_of_their_mean_size": 10.4}, "RPBE against r²SCAN+rVV10": {"on_each_member's_sign": {"agree": 1, "disagree": 2}, "on_each_pair's_order": {"agree": 3, "disagree": 0}, "mean_difference": 0.873, "mean_absolute_difference_as_percent_of_the_mean_size": 340.3, "mean_absolute_difference_in_changes_between_members_as_percent_of_their_mean_size": 32.8}}}]}